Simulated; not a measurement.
{"formula": "CoPd6Cu", "space_group": "Fm-3m", "property": "band gap", "method": {"name": "HSE06, without phonons or spin–orbit coupling", "program": "dft", "known_error": "In our tests HSE06 closed several narrow gaps, of up to 0.3 eV, and an optical one of 0.75 eV. A zero can also be false where the real crystal has a lower symmetry."}, "notes": ["The remaining notes are on the crystal's structure and ground state.", "r²SCAN puts the magnetic metals Cr, Fe and Co too low in energy beside many of their compounds, so one that has been made can seem unstable, most of all where that element is among its competing phases.", "r²SCAN can give a metal moments that are too large, or that the real one lacks, and can choose the wrong order."], "structure": {"cell": {"a": 7.688}, "sites": [["Co", "4a", 0, 0, 0], ["Pd", "24d", 0, 0.25, 0.25], ["Cu", "4b", 0.5, 0.5, 0.5]], "relaxed_in": "r²SCAN", "starting_structure": "a calculated one, made by putting other elements into a structure from the Materials Project or the Crystallography Open Database and relaxing it with the learned potential PET-OMat"}, "values": {"band_gap_eV": 0.0}, "ground_state": {"method": "r²SCAN", "program": "dft", "energy_above_hull_meV_per_atom": 30, "band_gap_eV": 0.0, "magnetic_order": "ferromagnetic"}, "notes_on_the_results": {"notes": ["Neither spin has a gap at the Fermi level in HSE06."]}, "run_times": {"this_property": ["HSE06 single point with band energies (8 atoms, 5×5×5 k-mesh, bands at 7 k-points, spin-polarised): 3.9 min on 16 vCPUs (AMD EPYC).", "HSE06 single point (8 atoms, 5×5×5 k-mesh, spin-polarised): 2.5 min on 16 vCPUs (AMD EPYC).", "Together these used 1.7 vCPU-hours."]}}